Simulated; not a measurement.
{"formula": "MnFeAl4", "space_group": "P4/mmm", "property": "Bader charges", "method": {"name": "r²SCAN, with Bader's analysis of the density", "program": "our DFT code", "known_error": "In our tests on over 100 crystals, our DFT code's and VASP's mean charges of an element differed by 0.01 e in the median, and by about 0.3 e at most, in perchlorates, where our DFT code's match a calculation with all the electrons."}, "notes": ["Sites are numbered by element in the order of the structure's list, and are given only where an element's atoms differ by 0.05 e or more.", "A Bader charge is not an oxidation state: in a salt it's usually smaller, and in an alloy it also counts how the atoms share the space.", "Our own script averages the atoms' charges, and gives any maximum of the density on a bond between two like atoms of a non-metal or metalloid to those atoms.", "Electrons between the atoms, as in an electride, count as an atom's unless the density has a maximum there.", "The remaining notes are on the crystal's structure and ground state.", "r²SCAN puts the magnetic metals Cr, Fe and Co too low in energy beside many of their compounds, so one that has been made can seem unstable, most of all where that element is among its competing phases.", "r²SCAN can give a metal moments that are too large, or that the real one lacks, and can choose the wrong order."], "structure": {"cell": {"a": 3.03, "c": 8.708}, "sites": [["Mn", "1a", 0, 0, 0], ["Fe", "1d", 0.5, 0.5, 0.5], ["Al", "2g", 0, 0, 0.3519], ["Al", "2h", 0.5, 0.5, 0.1649]], "relaxed_in": "r²SCAN", "starting_structure": "a calculated one from the Open Quantum Materials Database"}, "values": {"mean_charges_e": {"Mn": -1.05, "Fe": -2.42, "Al": 0.87}, "charges_of_unlike_sites_e": {"Al1": 1.21, "Al2": 0.53}, "mean_basin_volumes_Å3": {"Mn": 17.3, "Fe": 20.9, "Al": 10.4}}, "ground_state": {"method": "r²SCAN", "program": "our DFT code", "energy_above_hull_meV_per_atom": 35, "magnetic_order": "antiferromagnetic"}, "run_times": {"this_property": ["Our DFT code, r²SCAN single point with Bader charges (24 atoms, 256 k-points, spin-polarised): 45 s on 16 vCPUs (AMD EPYC)."]}}